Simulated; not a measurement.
{"formula": "GaAlS3", "space_group": "Cmc2_1", "property": "refractive index and optical absorption", "method": {"name": "r²SCAN+rVV10 by independent particles, moved to HSE06's gap, without excitons, local fields, phonons or spin–orbit coupling", "program": "dft", "known_error": "In our tests on 54 crystals with direct gaps over 1.2 eV, it missed the refractive index measured below the gap by 3% on average, while Abbe numbers were about a quarter too high, and absorption near the edge was often only half the measured."}, "notes": ["Local fields would lower the index and the absorption most for light polarised perpendicular to its layers. In our tests on four layered semiconductors, that index less the one within the layers was 0.2 to 0.6 too high, so a large birefringence may be half the real one, and a small one many times too small or of the wrong sign.", "The onsets share the error of HSE06's gap. In our tests on 150 semiconductors to which it gave 1 to 4 eV, HSE06 missed the measured gap by 0.3 eV on average, and was up to about 1 eV too narrow in ionic ones.", "The remaining notes are on the crystal's structure and ground state.", "The gap in r²SCAN+rVV10 is typically 20 to 30% too narrow, by our tests."], "caution": "The crystal's structure or ground state is in some doubt; see the notes after the results.", "structure": {"cell": {"a": 3.599, "b": 18.502, "c": 5.874}, "sites": [["Ga", "4a", 0, 0.1181, 0], ["Al", "4a", 0, 0.3294, 0.0599], ["S", "4a", 0, 0.1112, 0.3766], ["S", "4a", 0, 0.2263, 0.7971], ["S", "4a", 0, 0.4322, 0.3275]], "relaxed_in": "r²SCAN+rVV10", "starting_structure": "a calculated one from the Alexandria database"}, "values": {"refractive_index_at_long_wavelengths": 2.39, "electronic_permittivity": 5.73, "refractive_index_at_589_nm": 2.49, "refractive_index_at_589_nm_by_polarisation": {"along a": 2.48, "along b": 2.39, "along c": 2.59}, "birefringence_at_long_wavelengths": 0.178, "birefringence_at_589_nm": 0.204, "abbe_number": 21, "onset_of_direct_absorption_at_1_per_μm_eV": 3.99, "onset_above_band_gap_eV": 0.49, "onset_of_direct_absorption_at_10_per_μm_eV": 4.67, "direct_absorption_at_589_nm_per_μm": 0, "efficiency_of_an_ideal_solar_cell_0.5_μm_thick_by_direct_absorption_percent": 0.1}, "ground_state": {"method": "r²SCAN+rVV10", "program": "dft", "energy_above_hull_meV_per_atom": 5, "magnetic_order": "none"}, "notes_on_the_results": {"notes": ["Every transition is moved up by 0.63 eV, which makes the least direct gap 3.65 eV, as in HSE06. The band gap in HSE06 is 3.50 eV, and without phonons nothing is absorbed between the two.", "The transition across r²SCAN+rVV10's least direct gap, at Γ, is weak: its Kane energy 2|p|²/m is 0.03 eV, as a mean over polarisations (0.00 along a, 0.00 along b and 0.10 along c). The first transition at that point whose mean Kane energy is 1 eV or more lies 0.57 eV higher.", "Direct absorption that is under 1 per μm, but can still matter in a thick piece, begins at the least direct gap of 3.65 eV.", "Some polarisation reaches 1 per μm at 3.93 eV, and at 4.08 eV all of them do, a spread of 0.14 eV. By axis, it is first reached at 4.08 eV along a, 3.93 eV along b and 3.99 eV along c.", "Up to 11 eV, the mean ε₂, smoothed by 0.1 eV, has a peak of 12 at 7.9 eV.", "The remaining notes are on the crystal's structure and ground state.", "The crystal lies 5 meV per atom above another structure of this formula, one built by analogy with a form of GaCrSe₃, in space group Pnma."]}, "run_times": {"this_property": ["HSE06 single point with band energies (10 atoms, 80 k-points, bands at 5 k-points): 30 s on 16 vCPUs (AMD EPYC).", "r²SCAN+rVV10 single point with independent-particle optics (10 atoms, 135 k-points, 73 bands, k·p interpolation between the k-points): 50 s on 4 vCPUs (AMD EPYC).", "r²SCAN+rVV10 single point with independent-particle optics (10 atoms, 135 k-points, 1 k-point for the optics, 19 empty bands): 24 s on 4 vCPUs (AMD EPYC).", "Together these used 13 vCPU-minutes."]}}